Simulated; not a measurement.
{"formula": "PbMgI4", "space_group": "C2/m", "property": "one free layer's structure and bands, and the energy to peel it off the crystal", "method": {"name": "r²SCAN+rVV10, with HSE06 for the gap that is marked so", "program": "dft", "known_error": "In our tests its exfoliation energies lay within the wide scatter of measurements for three crystals and 35% under the one measurement for a fourth, the gaps of 11 monolayers were on average a fifth narrower than tunnelling spectra give on a substrate (which itself narrows them), and the ionisation energies of three dichalcogenides were within 0.15 eV of the usual values on a substrate, so that with the narrow gaps their affinities came out 0.4 to 0.6 eV too large, while wide-gap BN's ionisation energy was 1.5 eV too small. Those tests were all without HSE06."}, "notes": ["Here k is in the reciprocal vectors of the layer's cell.", "The layer's other figures leave out spin–orbit coupling.", "The shortest contact between the crystal's layers is I–I.", "The layer was relaxed with about 14 Å of vacuum between its images, keeping its symmetry, and wasn't tested for distortions or unstable vibrations. Its cell is converged to about 0.3% by its stress, with any steps made between relaxations in fixed cells.", "The space group and the ground state are the bulk crystal's, as are the sizes of the errors in the later notes, though their warnings about the method hold for the layer too.", "The remaining notes are on the crystal's structure and ground state.", "Without spin–orbit coupling, the gap in r²SCAN+rVV10 of a halide of Tl or Pb is typically about 10% too narrow.", "With spin–orbit coupling a gap in r²SCAN+rVV10 is usually too narrow, so it needn't be nearer the real one than the gap without."], "caution": "Some of these results are doubtful; see the notes after them.", "values": {"exfoliation_energy_meV_per_Å2": 11.1, "exfoliation_energy_meV_per_atom": 62, "exfoliation_energy_from_a_better_stacking_meV_per_Å2": 11.3, "layer_band_gap_eV": 3.12, "layer_gap_is_direct": false, "layer_least_direct_gap_eV": 3.45, "layer_valence_top_at": "a point near k = (0.06, 0.5)", "layer_conduction_bottom_at": "Γ", "layer_band_gap_hse06_eV": 3.45, "layer_band_gap_with_spin_orbit_eV": 2.42, "layer_ionisation_energy_eV": 6.31, "layer_electron_affinity_eV": 3.2, "layer_magnetic_order": "none", "layer_thickness_between_outermost_nuclei_Å": 3.61, "layer_strain_when_freed_percent": {"least": -0.2, "greatest": 0.1}, "layer_spacing_in_the_crystal_Å": 6.94, "shortest_contact_between_layers_Å": 4.12}, "structure": {"free_layer": {"layer_group_in_its_standard_setting": "p2/m11", "cell": {"a": 4.314, "b": 7.75, "gamma": 90.0}, "columns": ["element", "x", "y", "height_Å"], "atoms": [["Pb", 0.0, 0.0, 0.0], ["Mg", 0.5, 0.5, 0.0], ["I", 0.5, 0.8006, -1.806], ["I", 0.0, 0.3524, -1.688], ["I", 0.0, 0.6476, 1.688], ["I", 0.5, 0.1994, 1.806]], "relaxed_in": "r²SCAN+rVV10"}, "bulk_crystal": {"cell": {"a": 15.716, "b": 4.324, "c": 7.744, "beta": 118.03}, "sites": [["Pb", "2a", 0, 0, 0], ["Mg", "2d", 0, 0.5, 0.5], ["I", "4i", 0.1228, 0, 0.7651], ["I", "4i", 0.3715, 0, 0.6777]], "relaxed_in": "r²SCAN+rVV10", "starting_structure": "a calculated one from the Alexandria database"}}, "ground_state": {"method": "r²SCAN+rVV10", "program": "dft", "energy_above_hull_meV_per_atom": 20, "magnetic_order": "none"}, "notes_on_the_results": {"notes": ["By an estimate from runs of rigid layers, the crystal would gain 0.3 meV/Å² by sliding its layers to another stacking.", "Where the edges lie is less sure than the gap, since other valleys may come close.", "In HSE06, by the DFT code, at the same positions and without spin–orbit coupling, the layer's gap is 3.45 eV, indirect by 0.33 eV. The crystal's gap in HSE06 is 3.24 eV.", "In the DFT code's r²SCAN+rVV10, the layer's gap is 2.42 eV with spin–orbit coupling and 3.12 eV without."]}, "run_times": {"this_property": ["r²SCAN+rVV10 single point, 10 runs (6 atoms): from 12 s (72 k-points) to 16 s (18 k-points, cell with vacuum) on 4 vCPUs (Intel Xeon), summing to 2.3 min.", "r²SCAN+rVV10 relaxation in a fixed cell, 4 runs (6 atoms, 18 k-points, cell with vacuum, 4 steps): 20 to 24 s each on 4 vCPUs (Intel Xeon), summing to 86 s.", "r²SCAN+rVV10 single point with band energies, 2 runs (6 atoms, bands at 45 k-points, cell with vacuum): 17 s (18 k-points) and 17 s (16 k-points) on 16 vCPUs (Intel Xeon).", "r²SCAN+rVV10 single point with band energies, 3 runs (6 atoms, cell with vacuum): from 25 s (16 k-points, bands at 17 k-points) to 34 s (18 k-points, bands at 38 k-points) on 4 vCPUs (Intel Xeon), summing to 92 s.", "HSE06 single point with band energies, 2 runs (6 atoms): 37 s (48 k-points, bands at 5 k-points) and 45 s (15 k-points, bands at 9 k-points, cell with vacuum) on 16 vCPUs (Intel Xeon).", "r²SCAN+rVV10+SOC single point with band energies, 2 runs (6 atoms, 15 k-points, cell with vacuum): 9 s (bands at 15 k-points) and 16 s (with a search for the band edges over many further k-points) on 16 vCPUs (Intel Xeon).", "Together these used 59 vCPU-minutes."]}}